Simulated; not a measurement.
{"formula": "Ru2TiSn", "space_group": "Fm-3m", "property": "orbital make-up of the electronic states", "method": {"name": "r²SCAN, with Löwdin's projections of the states", "program": "our DFT code", "known_error": "In our tests on 61 crystals, our DFT code and VASP agreed within 0.05 eV on a centre and 1 point on a share nine times in ten, but another choice of orbitals often changes a share by 10 to 60% of itself, and typically moves a centre by 0.1 eV, or by 0.3 for an early metal's d and 0.7 for a metal's p."}, "notes": ["Our DFT code projects the states on free atoms' orbitals, made orthogonal by Löwdin's method, and our own script averages over energy, so counts and shares are approximate.", "A shell's centre is the mean energy of the middle 80% of its filled states, over all its element's atoms, and its marks are the means around their 10% and 90% points. Its count includes its share of the bonds, so a formally empty shell has one too.", "Energies are from the valence-band top, and states are counted down to −12 eV, or −17 for Ti 3d, Sn 5s and Sn 5p. A shell may have gaps between its marks, so its centre is a mean and needn't be a level. Weight in a distant band can pull a mark far out, and the centre too.", "The shares of the highest filled and the lowest empty state are means over any states that are degenerate with them. Those within 0.3 eV can differ, since a flatter band nearby can outweigh that state.", "The rest of the states lies in shells that aren't named, such as most elements' outer s, or in no orbital, as between the atoms. Most metals' empty p shells aren't projected on, so their neighbours' counts and shares take in part of that weight.", "These states are calculated without spin–orbit coupling, which would split Sn 5p.", "The remaining notes are on the crystal's structure and ground state.", "The ground state's two gaps alone don't show whether spin–orbit coupling has inverted the bands.", "In an intermetallic compound, boride, carbide or silicide of a transition metal, the gap in r²SCAN can be too wide as well as too narrow."], "structure": {"cell": {"a": 6.252}, "sites": [["Ru", "8c", 0.25, 0.25, 0.25], ["Ti", "4a", 0, 0, 0], ["Sn", "4b", 0.5, 0.5, 0.5]], "relaxed_in": "r²SCAN", "starting_structure": "a calculated one from the Materials Cloud three-dimensional crystals database, as copied in the data set Massive Atomic Diversity"}, "values": {"filled_shells": {"Ru 4d": {"electrons_per_atom": 7.5, "centre_eV": -3.09, "lower_mark_eV": -5.2, "upper_mark_eV": -1.6}, "Ti 3d": {"electrons_per_atom": 2.7, "centre_eV": -3.04, "lower_mark_eV": -5.5, "upper_mark_eV": -1.6}, "Sn 5s": {"electrons_per_atom": 1.2, "centre_eV": -9.35, "lower_mark_eV": -10.3, "upper_mark_eV": -4.7}, "Sn 5p": {"electrons_per_atom": 2.7, "centre_eV": -4.72, "lower_mark_eV": -6.3, "upper_mark_eV": -2.1}}, "shares_within_0.3_eV_of_the_valence_band_top_percent": {"Ru 4d": 52, "Ti 3d": 38, "Sn 5p": 2, "the rest": 8}, "shares_within_0.3_eV_of_the_conduction_band_bottom_percent": {"Ru 4d": 74, "Ti 3d": 21, "Sn 5p": 4, "the rest": 1}, "shares_of_the_highest_filled_state_percent": {"Ti 3d": 46, "Ru 4d": 44, "the rest": 10}, "shares_of_the_lowest_empty_state_percent": {"Ru 4d": 100}}, "ground_state": {"method": "r²SCAN", "program": "our DFT code", "energy_above_hull_meV_per_atom": 0, "magnetic_order": "none"}, "run_times": {"this_property": ["Our DFT code, r²SCAN single point with density of states (4 atoms, 8×8×8 k-mesh, 15×15×15 k-mesh for the density of states): 4 s on 4 vCPUs (AMD EPYC)."]}}